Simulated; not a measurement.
{"formula": "Sc6P5Se", "space_group": "C2/m", "property": "optical response and colour of a metal", "method": {"name": "r²SCAN", "program": "dft", "known_error": "In our tests on 21 metals, its reflectance near 633 nm missed the measured one by 4 percentage points in the median, but by 19 to 28 in copper, TiN and AuAl₂, and in an earlier test by 38 in VN."}, "notes": ["The spectrum is that of independent particles, without local fields or spin–orbit coupling. The free electrons' damping isn't calculated, but taken as 0.1 eV. The transitions between bands are smeared by 0.1 eV, and their lifetimes, which would smooth peaks and dips, are left out.", "A reflectance is a flat surface's at normal incidence, and the colour is that of its mirror reflection in daylight. They and ε are means over polarisations. The film is free-standing and has that mean ε, and the sunlight is AM1.5G. The sphere is far smaller than the wavelength, and a value for a range is a mean over photon energy.", "The lowest plasmon is taken as the first energy at which ε₁ rises through zero with an ε₂ under 2, or under 5 if that zero is sharp. The strongest peak of energy loss can lie far higher."], "values": {"unscreened_plasma_energy_of_free_electrons_eV": 3.54, "polarisation_of_plasmon_and_onset": "none, as they are those of the mean ε", "lowest_plasmon_eV": 0.88, "interband_onset_eV": null, "width_of_clear_window_above_plasmon_eV": 0.06, "reflectance_percent": {"450 nm": 38, "550 nm": 40, "633 nm": 38, "650 nm": 37}, "permittivity_at_633_nm": {"ε1": 10, "ε2": 10}, "interband_ε2": {"0.5 eV": 0.31, "0.75 eV": 0.11, "1 eV": 1.7, "1.25 eV": 4.9, "1.5 eV": 9.0, "2 eV": 10, "3 eV": 11, "5 eV": 9.7}, "colour_CIELAB": {"L*": 69, "a*": -2, "b*": 1, "C*": 2}, "sunlight_absorbed_by_an_opaque_piece_percent": 60, "daylight_through_a_10_nm_film_percent": 34, "width_of_hyperbolic_range_eV": 0.0, "absorption_of_a_small_sphere_in_water_um2_per_um3": {"400 to 700 nm": 12, "700 to 1350 nm": 4.5}, "mean_interband_ε2_from_800_to_2500_nm": 3.1}, "structure": {"cell": {"a": 6.541, "b": 11.323, "c": 6.541, "beta": 109.45}, "sites": [["Sc", "4i", 0.2416, 0, 0.7553], ["Sc", "8j", 0.2429, 0.1719, 0.2443], ["P", "2a", 0, 0, 0], ["P", "4g", 0, 0.336, 0], ["P", "4h", 0, 0.1671, 0.5], ["Se", "2d", 0, 0.5, 0.5]], "relaxed_in": "r²SCAN", "starting_structure": "a calculated one from the Alexandria database"}, "ground_state": {"method": "r²SCAN", "program": "dft", "energy_above_hull_meV_per_atom": 0, "magnetic_order": "none"}, "notes_on_the_results": {"notes": ["With the transitions between bands, the lowest plasmon lies at 0.88 eV, where the mean ε₁ rises through zero and ε₂, with the free electrons' part, is 2.3. With such a loss a zero counts only if its width is under a fifth of its energy, and this one's width is 0.09 eV, which depends on the assumed damping.", "Up to 8 eV, the mean ε₂ of the transitions between bands has a local peak of 12 at 2.4 eV. It is already over 1 at 0.3 eV, the lowest energy that is looked at, so no onset is given. But it falls under 1 higher up. Counting only energies below 5 eV, it stays there longest from 0.36 eV, and that stretch ends at 0.94 eV. It stays under 1 from the plasmon up to 0.94 eV, which is a clear window of 0.06 eV, less than the transitions are smeared by.", "Between 0.5 and 5 eV, a small sphere of it in water absorbs with its most prominent peak at 0.81 eV, where its cross-section for each volume is 35 μm² per μm³ and ε is −3.6 + 2.5i. By 5 eV that cross-section has risen further, to 46. The sphere's plasmon needs ε₁ near −3.5 and a small ε₂.", "From 6.55 eV to 6.82 eV, ε₁ is negative for one polarisation and positive for another, and that is the widest of several such stretches. But to count as hyperbolic it has to be larger in size than ε₂ in both, and no such range is 0.05 eV wide. Within that stretch it comes nearest at 6.64 eV, where ε is −0.13 + 5.7i at 5° from c and 0.08 + 5.6i along b."]}, "run_times": {"this_property": ["r²SCAN single point with independent-particle optics (12 atoms, 256 k-points, 128-point k-mesh for the optics, 153 bands, k·p interpolation between the k-points): 59 s on 16 vCPUs (AMD EPYC)."]}}